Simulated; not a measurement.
{"formula": "RbAgRu2O8", "space_group": "C2/m", "property": "band gap", "method": {"name": "HSE06, without phonons or spin–orbit coupling", "program": "dft", "known_error": "In our one test on a magnet of a 4d or 5d metal HSE06's gap was about 2 eV wider than the measured one, and in 44 magnetic insulators of 3d metals it missed by 0.7 eV on average."}, "notes": ["The least direct gap is taken within one spin.", "An atomic sphere holds only a third to three quarters of a 4d or 5d ion's spin.", "Coordinates of k are in the reciprocal axes of the conventional cell.", "The remaining notes are on the crystal's structure and ground state.", "Without a U, r²SCAN can turn an insulating oxide or halide with moments into a metal.", "r²SCAN can give a metal moments that are too large, or that the real one lacks, and can choose the wrong order."], "caution": "Some of these results are doubtful; see the notes after them.", "values": {"band_gap_eV": 0.46, "gap_type": "indirect", "valence_top_at": "Γ", "conduction_bottom_at": "zone-boundary point k = (1, 0, 0)", "least_direct_gap_eV": 0.93, "least_direct_gap_at": "zone-boundary point k = (1, 0, −0.5)", "sizes_of_the_largest_moments_within_atomic_spheres_μB": {"Ru": 0.39, "O": 0.12}}, "structure": {"cell": {"a": 8.357, "b": 6.184, "c": 8.142, "beta": 100}, "sites": [["Rb", "2a", 0, 0, 0], ["Ag", "2c", 0, 0, 0.5], ["Ru", "4i", 0.4089, 0, 0.7162], ["O", "4i", 0.2649, 0, 0.5335], ["O", "4i", 0.3219, 0, 0.8934], ["O", "8j", 0.0208, 0.2644, 0.7111]], "relaxed_in": "r²SCAN", "starting_structure": "a calculated one from the Alexandria database"}, "ground_state": {"method": "r²SCAN", "program": "dft", "energy_above_hull_meV_per_atom": 25, "band_gap_eV": 0.0, "magnetic_order": "ferromagnetic", "kind_of_order_is_decided_in_this_method": false}, "notes_on_the_results": {"notes": ["Both edges belong to the majority spin.", "HSE06 can hold up moments and open a false gap in a compound of a 4d or 5d metal that is really a metal, as many ruthenates and molybdates are.", "The remaining notes are on the crystal's structure and ground state.", "The magnetic order is undecided, since the lowest states are too close to rank with confidence.", "The ground state leaves out spin–orbit coupling, which is strong on Ru, and can change or remove the moments, and with them the order and any gap."]}, "run_times": {"this_property": ["HSE06 single point with band energies, 3 runs (12 atoms, 108 k-points, spin-polarised): from 97 s (bands at 7 k-points) to 2.4 min (bands at 5 k-points) on 16 vCPUs (Intel Xeon), summing to 6.2 min.", "PBEsol+U single point, 4 runs (12 atoms, 16 k-points, spin-polarised): 7 to 15 s each on 4 vCPUs (Intel Xeon), summing to 38 s.", "PBEsol+U search for the lowest filling of the orbitals (12 atoms, 16 k-points, spin-polarised, light settings): 2.3 min on 4 vCPUs (Intel Xeon).", "Together these used 1.8 vCPU-hours."]}}